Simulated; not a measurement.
{"title": "A matched pair for the selective deposition of Cu: Cu(hfac)₂, with no inhibitor, on Ru(0001) and on SiO₂", "precursor": "Cu(hfac)₂ [bis(hexafluoroacetylacetonato)copper]", "co-reactant": "H₂ [hydrogen]", "series": ["Selective deposition: each precursor, with no inhibitor, on two surfaces. The first is bare Ru(0001), and the second is amorphous SiO₂ with 4.1 OH per nm²"], "method": "Plane-wave PAW DFT, on periodic slabs. Learned potentials quenched any glass and proposed the poses and paths, and r²SCAN+rVV10 refined the lowest, so it gives the structures, bond lengths and charges. The other functionals' energies are single points on those structures, with hybrids only where the slab has a gap. A lower pose or path may exist, and only a few sorts of first reaction were searched.", "known_errors": "Such calculations failed our test of whether they predict a measured selectivity. A kinetic rule, which we fixed beforehand, turned their energies into a call of growth on one surface, on the other, or with no selectivity. It was right for 22 of 50 published cases (44%), where always saying “no selectivity” is right for 25. Of the 25 selective cases it got 6 and had 3 backwards, and it called 9 of the other 25 selective. Where all the functionals agreed it was right for 19 of 38. On 24 further cases it got 11, as does that same guess. This tests the slabs, the energies and that rule together, and says nothing of any one energy's accuracy. The simpler comparisons of rates that are given here weren't tested themselves, and neither they nor the methods' agreement should be read as a forecast of whether or where a film grows. Each surface is one small, ideal patch, which is taken to stay as it is. A rate is that of the most reactive site that was found, however scarce, so a face with few such sites can seem as reactive as one with many. Steps, grain boundaries, dirt, later reactions, the precursor's decomposition in the gas and the growth of nuclei are left out, so a ratio of first steps' rates isn't a film's selectivity. This method's transition states missed our check against measurements: r²SCAN+rVV10 put 18 of 19, mostly of small molecules on silicon and metals, lower against the gas than experiments do, and was off by 0.38 eV on average (76% of their mean size, or 3.7 decades in a rate at 250 °C), and rev-vdW-DF2 by 0.30 eV (59%). A second check judged r²SCAN+rVV10's mean errors by pass marks that we fixed beforehand. Its measurements are mostly of small molecules, and its desorptions mostly of weakly bound ones, near 200 K. The 55 free-energy barriers to desorption from metals were 22% off, mostly too high, which passes, but is no better than guessing one value for all (rev-vdW-DF2 was 30% off, mostly too low, and misses). Without Au and Ag r²SCAN+rVV10's error is 32%, which would miss. The 31 on bare oxides and graphite were 18% off, which passes (rev-vdW-DF2 was 29% off, and misses). The 20 prefactors of desorption were 1.5 decades off, mostly too high, which only just passes, but is no better than guessing one value for all. The 16 free-energy barriers to a first reaction on metals were 26% off, mostly too low, which misses (rev-vdW-DF2 was 26% off, mostly too low, and misses). The 14 free-energy barriers to a layer's decomposition on metals were 51% off, mostly too high, which misses, and is no better than guessing one value for all (rev-vdW-DF2 was 50% off, and misses). The worst was four times too high, in a perfect layer that left its fragments no free site, and 3 more layers gave no value. The 10 chances that a precursor reacts at a collision were 4.2 decades off, too high in 8, which misses, and is no better than guessing one value for all (rev-vdW-DF2 was 4.0 decades off, too high in 8, and misses). About half of those references are our estimates from the dose that saturates a face, whereas the calculation is for its best site. The 12 chances that H₂ or CH₄ reacts at a collision with a metal were 1.6 decades off, too high in 12, which passes (rev-vdW-DF2 was 1.0 decades off, too high in 10, and passes). The 43 full layers' densities were 27% off, which misses. On metals the outcome was right for 42 of 43 molecules that react on heating, and 18 of 27 that leave whole, which misses. Another 5 of its slowest cases hadn't ended. No rate was checked for a precursor of Mo, Ru or Hf, on a native oxide, or for any precursor on a layer. The SiO₂ slab isn't in its lowest form. The values here count from the slab as it was prepared, unless they say otherwise.", "definitions": "Energies are electronic ones, in eV, with no zero-point term. A binding energy, a top and a reaction energy count from the surface and the molecule apart, and are negative where they lie lower. A reaction's top is its highest saddle, or what stands in for one, and its products may lie higher still. Its barrier is that top above the whole molecule's bound state, as it's given. No barrier was searched between that state and the gas or a path's start, so the desorption barrier is taken as the binding's size. A reaction's values are those of the site where its path was followed, and its product may lie lower at another. A table of the fastest reaction's rates takes each method's own fastest at each temperature. A star marks what is bound to the surface, and ·H a molecule or ligand that has taken up a hydrogen.", "rates": {"about": "Rates are by transition-state theory, from each named method's energies on r²SCAN+rVV10's structures, with a value for each temperature. The spread is the range of the methods' logarithms. rev-vdW-DF2 and optB88-vdW are close kin, so their agreement shows little. Gases are ideal, with their translation, rigid rotation, symmetry number and spin. Calculated vibrations are r²SCAN+rVV10's harmonic ones, of the whole molecule and of the surface's light atoms that it engages. A small imaginary one counts as real, and any under 50 cm⁻¹ is raised to that. Estimated vibrations come from a rule of ours, which turns a gas's rigid motions into soft vibrations and is fitted to calculated ones, so their prefactors are only typical ones. On 919 calculated states, most of them outside that fit, it misses the free energy's thermal part by 12% on average (about 13-fold in a rate at 280 °C), and by far more with bulky ligands, so it's shifted to match a like calculated state where there is one. Every site is taken to cover 0.2 nm², to match the calculated one, to ignore its neighbours and to trap each molecule that strikes it while it's empty. Desorption follows from that by detailed balance. “At once” marks a constant over kT/h, about 10¹³ s⁻¹, where this theory fails and no spread is given. A reaction's rate is how fast an unreacted site is converted for good, if that were its only reaction. A product can fall back until its by-product leaves, or until a further step uses it up, which is assumed to take a second. Only the time that a site spends unreacted is counted, so a rate can exceed that step's. An H atom that splits off an arriving molecule on a metal is assumed not to return. The rate includes the wait for a molecule, so it can't exceed the collisions, and methods that all reach that limit may still differ on the barrier. Tunnelling, other conformers and a weakly bound molecule's free gliding are left out, so the spread isn't the whole error. These are single steps on an ideal face, and not rates of growth.", "celsius": [150, 250, 350], "pressures_Pa": {"precursor": 10, "co-reactant": 100}}, "surfaces": {"Ru(0001)": {"is": "bare Ru(0001)", "work_function_eV": {"r²SCAN+rVV10": 5.14}}, "SiO₂": {"is": "amorphous SiO₂ with 4.1 OH per nm²", "note": "This is one patch of 1.5 nm² of one glass, whose sites differ from each other and from other patches'. It has strained small rings, and hollows about 5 Å deep.", "slab's_band_edges_from_the_vacuum_eV": {"r²SCAN+rVV10": {"highest_filled": -8.15, "lowest_empty": -1.93}, "HSE06-D3(BJ)": {"highest_filled": -9.09, "lowest_empty": -1.75}}}}, "precursor_on_the_clean_surfaces": {"Ru(0001)": {"cell": "1.57 nm², 100 atoms before the gas, 3×3 k-points and 570 eV", "doubts": ["Some of these results are doubtful; see the notes after them."], "whole_molecule": {"held_by": "6 bonds between its C and the face's Ru, 2 bonds between its Cu and the face's Ru and 6 bonds between its O and the face's Ru", "shortest_distances_Å": {"its C to the face's Ru": 2.13, "its Cu to the face's Ru": 2.64, "its O to the face's Ru": 2.18}, "its_most_stretched_bond": "Cu–O, by 25%", "bader_charge_of_the_bound_molecule_e": -2.37, "binding_energy_eV": {"r²SCAN+rVV10": -5.53, "rev-vdW-DF2": -4.66, "optB88-vdW": -4.63, "spread": "0.90 eV (16%)"}, "vibrations": "calculated", "desorption": {"log10_prefactor_per_second_at_250_C": 21.7, "log10_rate_constant_per_second": {"r²SCAN+rVV10": [-45.1, -32.3, -23.6], "rev-vdW-DF2": [-34.7, -23.9, -16.6], "optB88-vdW": [-34.3, -23.6, -16.3], "spread": [10.8, 8.7, 7.3]}}}, "fastest_reaction_by_r²SCAN+rVV10_at_250_C": {"equation": "Cu(hfac)₂ → C₁₀HCuF₁₂O₄* + H*, by C–H scission", "sort": "scission of one of its C–H bonds", "lengths_at_its_top_Å": {"C–H, parting": 1.28}, "bader_charge_of_the_gas's_atoms_at_its_end_e": -2.72, "barrier_eV": {"r²SCAN+rVV10": 1.56, "rev-vdW-DF2": 1.42, "optB88-vdW": 1.53, "spread": "0.14 eV (9%)"}, "top_eV": {"r²SCAN+rVV10": -3.97, "rev-vdW-DF2": -3.24, "optB88-vdW": -3.09, "spread": "0.88 eV (22%)"}, "reaction_energy_eV": {"r²SCAN+rVV10": -5.33, "rev-vdW-DF2": -4.54, "optB88-vdW": -4.41, "spread": "0.92 eV (17%)"}, "vibrations": "calculated", "log10_prefactor_per_second_at_250_C": 13.5}, "other_reactions": [{"equation": "Cu(hfac)₂ → Cu(hfac)* + hfac*", "doubts": ["Some of these results are doubtful; see the notes after them."], "r²SCAN+rVV10": {"reaction_energy_eV": -4.77}, "notes_on_the_results": {"doubts": ["At 250 °C its product mostly falls back.", "Its top has no imaginary vibration among the atoms that were moved, so it's very flat, or needs more of the face to move.", "One of its bonds parts where no saddle was located, so its saddle is that of another stage."]}}], "notes_on_the_results": {"doubts": ["The bound molecule comes within 2.8 Å of its periodic image, so its energy includes that contact.", "The bound molecule has a bond far longer than in the gas (Cu–O, by 25%), so it's only loosely called whole."]}}, "SiO₂": {"cell": "2.90 nm², 202 atoms before the gas, 1×1 k-points and 570 eV", "whole_molecule": {"held_by": "no bond or hydrogen bond, going by distances", "shortest_distances_Å": {"its Cu to the face's O": 2.37}, "bader_charge_of_the_bound_molecule_e": -0.06, "binding_energy_eV": {"r²SCAN+rVV10": -1.41, "optB88-vdW": -1.59, "HSE06-D3(BJ)": -1.27, "ωB97M-V": -1.44}, "vibrations": "calculated", "desorption": {"log10_prefactor_per_second_at_250_C": 18.6, "log10_rate_constant_per_second": {"r²SCAN+rVV10": [3.0, 6.0, 8.0], "rev-vdW-DF2": [6.8, 9.1, 10.6], "optB88-vdW": [0.9, 4.3, 6.6], "HSE06-D3(BJ)": [4.7, 7.4, 9.2], "ωB97M-V": [2.7, 5.8, 7.8], "spread": [5.9, 4.8, 4.0]}}}, "fastest_reaction_by_r²SCAN+rVV10_at_250_C": {"equation": "O–H* + Cu(hfac)₂ → O–Cu(hfac)* + Hhfac", "sort": "exchange of its hfac with the face's O–H", "lengths_at_its_top_Å": {"O–H, parting": 1.4, "H–O, forming": 1.07, "Cu–O, forming": 1.96}, "barrier_eV": {"r²SCAN+rVV10": 0.98, "rev-vdW-DF2": 0.92, "optB88-vdW": 1.01, "HSE06-D3(BJ)": 0.93, "ωB97M-V": 1.07, "spread": "0.15 eV (15%)"}, "top_eV": {"r²SCAN+rVV10": -0.43, "rev-vdW-DF2": -0.17, "optB88-vdW": -0.58, "HSE06-D3(BJ)": -0.34, "ωB97M-V": -0.37, "spread": "0.41 eV (95%)"}, "reaction_energy_with_the_by_product_in_the_gas_eV": {"r²SCAN+rVV10": 0.22, "rev-vdW-DF2": 0.22, "optB88-vdW": 0.03, "HSE06-D3(BJ)": 0.1, "ωB97M-V": 0.15, "spread": "0.19 eV (86%)"}, "desorption_barrier_of_the_by_product_eV": {"r²SCAN+rVV10": 0.66, "rev-vdW-DF2": 0.39, "optB88-vdW": 0.63, "HSE06-D3(BJ)": 0.44, "ωB97M-V": 0.58, "spread": "0.27 eV (41%)"}, "vibrations": "calculated", "log10_prefactor_per_second_at_250_C": 11.9}}}, "co_reactant_on_the_clean_surface": {"Ru(0001)": {"cell": "1.01 nm², 64 atoms before the gas, 3×3 k-points and 510 eV", "doubts": ["Some of these results are doubtful; see the notes after them."], "whole_molecule": {"held_by": "2 bonds between its H and the face's Ru", "shortest_distances_Å": {"its H to the face's Ru": 1.7}, "its_most_stretched_bond": "H–H, by 28%", "bader_charge_of_the_bound_molecule_e": -0.07, "binding_energy_eV": {"r²SCAN+rVV10": -0.68, "rev-vdW-DF2": -0.51, "optB88-vdW": -0.43, "spread": "0.25 eV (37%)"}, "vibrations": "calculated", "desorption": {"log10_prefactor_per_second_at_250_C": 14.7, "log10_rate_constant_per_second": {"r²SCAN+rVV10": [7.1, 8.5, 9.5], "rev-vdW-DF2": [9.1, 10.2, 10.9], "optB88-vdW": [10.1, 11.0, 11.6], "spread": [3.0, 2.5, 2.1]}}}, "fastest_reaction_by_r²SCAN+rVV10_at_250_C": {"equation": "H₂ → H* + H*", "doubts": ["Some of these results are doubtful; see the notes after them."], "sort": "scission of its H–H bond", "lengths_at_its_top_Å": {"H–H, parting": 1.17}, "bader_charge_of_the_gas's_atoms_at_its_end_e": -0.56, "barrier_eV": {"r²SCAN+rVV10": 0.02, "rev-vdW-DF2": 0.03, "optB88-vdW": 0.04, "spread": "0.02 eV"}, "top_eV": {"r²SCAN+rVV10": -0.66, "rev-vdW-DF2": -0.48, "optB88-vdW": -0.38, "spread": "0.28 eV (42%)"}, "reaction_energy_eV": {"r²SCAN+rVV10": -1.38, "rev-vdW-DF2": -1.17, "optB88-vdW": -1.04, "spread": "0.34 eV (25%)"}, "vibrations": "calculated", "notes_on_the_results": {"doubts": ["By r²SCAN+rVV10 at 250 °C its H could return within a second, so its rate holds only if that H is carried off."]}}, "log10_rate_of_the_fastest_reaction_per_site_per_second": {"r²SCAN+rVV10": [6.3, 6.2, 6.2], "rev-vdW-DF2": [6.3, 6.2, 6.2], "optB88-vdW": [6.3, 6.2, 6.2], "spread": [0.0, 0.0, 0.0]}, "notes_on_the_results": {"doubts": ["The bound molecule has a bond far longer than in the gas (H–H, by 28%), so it's only loosely called whole."]}}}, "comparison": {"about": "These are calculated steps on ideal slabs, and no forecast of whether or where a film grows, even where the methods agree. A rule that we built on such steps called 22 of 50 published cases of selective deposition rightly (44%), where always saying “no selectivity” gets 25. What follows comes from the same states as the rates above. The precursor's uptake is how often an empty site gains it for at least a second. Where the bound molecule stays that long, every collision is assumed to count, less any that a calculated saddle before that state turns back. Otherwise it's the collisions times the chance of its likeliest reaction that leaves its central atom there. It has a range where a product can fall back or carry that atom off, or where the whole molecule, if it ignored its neighbours, would fill most sites but leaves within a second, as the further step that uses that state up takes a second or no time. Where r²SCAN+rVV10 has a by-product leave within that second, its calculated exit is the further step, and gives no range.", "log10_of_the_precursor's_uptake_on_Ru(0001)_over_that_on_SiO₂": {"r²SCAN+rVV10": ["0.0 to 3.2"], "rev-vdW-DF2": [4.7, 5.0, 5.1], "optB88-vdW": ["0.0 to 1.0", 1.2, 1.8]}, "at_250_C": "By r²SCAN+rVV10, on Ru(0001) the precursor binds by 5.5 eV and stays, and is assumed to be taken up at every collision, which is an upper limit, as any barrier on its way in is left out. On Ru(0001) its bound state already has a bond far longer than in the gas, and so is partly reacted. On SiO₂ the precursor is taken up by reacting (O–H* + Cu(hfac)₂ → O–Cu(hfac)* + Hhfac), at about 10^1 s⁻¹. Its calculated uptake is at least tenfold faster on Ru(0001) by all 3 methods. It's over 1 s⁻¹ on both by r²SCAN+rVV10 and optB88-vdW."}}